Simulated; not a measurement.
{"formula": "MgZr2Ge2", "space_group": "P4/mbm", "property": "electric field gradients and quadrupole couplings", "method": {"name": "r²SCAN", "program": "dft", "known_error": "In our tests on 74 crystals, 83 quadrupole couplings of various elements lay typically 10% from the measured ones, and within 25% four times in five, though small ones can be far off."}, "notes": ["The gradients are for atoms at rest. Vzz is the tensor's principal value of largest size. A coupling is the size of eQVzz/h, for the isotope's tabulated quadrupole moment Q (Stone, IAEA, INDC(NDS)-0833, 2021)."], "caution": "Some of these results are doubtful; see the notes after them.", "values": {"sites": {"Mg": {"Vzz_1e21_V_per_m2": -0.13, "asymmetry": 0.0, "Vzz_axis": "along c", "isotope": "25Mg", "quadrupole_coupling_size_MHz": 0.624, "highest_NQR_line_MHz": 0.187}, "Zr": {"Vzz_1e21_V_per_m2": 7.1, "asymmetry": 0.81, "isotope": "91Zr", "quadrupole_coupling_size_MHz": 30.2, "highest_NQR_line_MHz": 8.26}, "Ge": {"Vzz_1e21_V_per_m2": -6.4, "asymmetry": 0.56, "isotope": "73Ge", "quadrupole_coupling_size_MHz": 30.3, "highest_NQR_line_MHz": 4.93}}}, "structure": {"cell": {"a": 7.108, "c": 3.791}, "sites": [["Mg", "2a", 0, 0, 0], ["Zr", "4h", 0.1632, 0.6632, 0.5], ["Ge", "4g", 0.3629, 0.8629, 0]], "relaxed_in": "r²SCAN", "starting_structure": "a calculated one from the Alexandria database"}, "ground_state": {"method": "r²SCAN", "program": "dft", "energy_above_hull_meV_per_atom": 76, "magnetic_order": "none"}, "notes_on_the_results": {"notes": ["At Zr and Ge, a coarser mesh of k-points may change the gradient by up to a quarter, or by 0.04 × 10²¹ V/m² where it is small.", "Where the asymmetry is near 1, Vzz's sign and axis say little."]}, "run_times": {"this_property": ["r²SCAN single point with electric field gradients (10 atoms, 1,920 k-points): 15 s on 16 vCPUs (AMD EPYC).", "r²SCAN single point with electric field gradients (10 atoms, 980 k-points): 31 s on 4 vCPUs (AMD EPYC).", "Together these used 6.1 vCPU-minutes."]}}